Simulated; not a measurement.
{"molecule": "Ru(acac)(CO)2", "what": "How (acetylacetonato)dicarbonylruthenium ionises, takes up an electron and breaks into ions, in the gas", "formula": "C7H7O4Ru", "ligands": {"acac": "acetylacetonato", "CO": "carbonyl"}, "about": "Each species is calculated as one molecule in vacuum, in its lowest form found. Molecules are chosen to fill series, and some have never been made.", "series": ["The ions of M(acac)(CO)2, in the gas", "The ions of Ru(CO)2X, in the gas", "The ions of Ru(acac)ₙ(CO)2, in the gas", "The ions of Ru(acac)(CO)ₙ, in the gas", "Ions by the loss of acac from M(acac)(CO)2, in the gas", "Ions by the loss of X from Ru(CO)2X, in the gas", "Ions by the loss of acac from Ru(acac)(CO)ₙ, in the gas", "Ions by the loss of CO from M(acac)(CO)2, in the gas", "Ions by the loss of CO from Ru(CO)2X, in the gas", "Ions by the loss of CO from Ru(acac)ₙ(CO)2, in the gas"], "method": {"program": "PySCF 2.15.1, with density fitting. Our own code converges most of its orbitals, by direct minimisation, moves the atoms, and does some of its sums in a faster order.", "structures": "Relaxed in ωB97X-D3(BJ) and def2-TZVP (def2-SVP on C and H past 12 atoms), with core potentials beyond Kr, and with diffuse s and p functions for an anion. Differences of its forces gave the harmonic vibrations. Hirshfeld's charges and spins rest on spherical, spin-restricted Hartree–Fock atoms in their ground configurations, with fractional fillings.", "search": "A neutral's shapes, conformers and spins were searched with the learned potential OrbMol-v2, and then with DFT. Each ion was relaxed in its likely spins, first in def2-SVP, from the neutral's structure, from forms that the potential proposed and, with up to 8 atoms, from stretched and bent ones. It's the lowest form that any start reached, even if its bonds changed. Other isomers weren't searched for, and may lie lower.", "energies": "Differences of single points on those structures, with all electrons and scalar relativity (X2C), in x2c-TZVPPall with diffuse s, p and d functions (on H, x2c-TZVPall with a diffuse s). Each electronic state is the lowest found in ωB97X-D3(BJ), and the other methods start from it. Open shells are unrestricted, and so is a singlet where that was found to lower it. The main method is ωB97M-V, whose VV10 term is added after convergence, and B2GP-PLYP is a double hybrid. Each species has the spin that is lowest in ωB97M-V, unless all three other functionals put another lower. PBE0, and r²SCAN more so, tend to spread a hole or an extra electron too widely, which makes such ions too stable. An anion counts only if it holds its electron, in ωB97M-V and at its own structure, since the energy of one that doesn't depends on the basis.", "shared_terms": "Every method's value includes the same spin–orbit shift, from two-component X2C with Boettger's screening, in a split-valence basis, with 30% exact and 70% non-collinear Slater exchange, whose spin part is scaled where a transition metal's spin would otherwise change. In tests that scaling itself lowered a state by up to 0.14 eV (2% of an ionisation energy), and which states had it isn't recorded. The shift can also miss much of a degenerate level's lowering, which matters most in small radicals of heavy metals. Adiabatic values and thresholds are for 0 K, with the same unscaled zero-point energies. Vertical ones have none. An affinity is positive where the anion lies below the neutral.", "neutrals_whose_search_was_refined_in_PBE0-D3(BJ)_in_dft": ["Ru(acac)(CO)2", "Ru(CO)2", "acac", "CO"]}, "checks_against_measurements": ["On 24 measured vertical ionisation energies of transition metals' compounds (d⁰ and d¹⁰ halides and oxides, metallocenes and two carbonyls), ωB97M-V is off by a mean of 0.22 eV (2.3%), which passes the limit of 5% that was set beforehand, as do its trends. It had no case like this one, so this counts as unchecked.", "On 23 measured adiabatic ionisation energies of transition metals' compounds (small oxides, carbonyls, Cp compounds and three monofluorides), ωB97M-V is off by a mean of 0.22 eV (2.9%), which passes the limit of 5% that was set beforehand, as do its trends. It had no case like this one, so this counts as unchecked.", "On 36 measured adiabatic electron affinities of transition metals' compounds (mostly oxides and carbonyls, with only two halides), ωB97M-V is off by a mean of 0.20 eV (9.8%), which passes the limit of 12% that was set beforehand, as do its trends. It had no case like this one, so this counts as unchecked.", "On 14 measured vertical detachment energies (two thirds of them of metal halides' closed-shell anions), ωB97M-V is off by a mean of 0.13 eV (2.7%), but that is too few to judge. It gave no value for 1 more. Its mean signed error is -2.0%, and its largest is 0.22 eV. Its differences between related molecules are 17% off, and 5 of the 5 that are clearly not zero have the right sign. The other methods' mean errors are PBE0-D3(BJ) 11.1% on 14, r²SCAN-D4 15.0% on 14, B2GP-PLYP-D3(BJ) 5.4% on 14, CCSD(T) 1.2% on 14.", "On 16 measured thresholds of dissociative ionisation (of halomethanes, three hydrides and three carbonyls), ωB97M-V is off by a mean of 0.25 eV (2.1%), which passes the limit of 3% that was set beforehand, as do its trends. It had no case like this one, so this counts as unchecked.", "Vertical affinities and the other thresholds have no check of their own."], "check_of_the_search": "120 of these molecules, of up to 25 atoms, were drawn at random and calculated again from other starts, with twice the search. Of 63 main-group ones, 59 kept their ionisation energies and adiabatic affinity within 0.05 eV (about 0.5% of an ionisation energy), and in 1 a value changed by over 0.2 eV or only one search found the ion. Of 57 with a transition metal, 54 kept their ionisation energies and adiabatic affinity within 0.05 eV (about 0.5% of an ionisation energy), and in none a value changed by over 0.2 eV or only one search found the ion.", "check_in_a_second_code": "Psi4 1.11 repeated ωB97M-V's single points for 56 small molecules drawn at random, from its own first guess and with no search for the electronic state. Of 99 adiabatic ionisation energies and affinities, 88 agree within 0.02 eV (about 0.2% of an ionisation energy, or 1% of an affinity), and 9 differ by over 0.1 eV. In 8 of those Psi4's total energies are the higher, as they would be if it stopped in a higher state. The median difference is 0.3 meV. ", "doubts": ["Some of these results are doubtful; see the notes after them."], "ionisation": {"vertical_ionisation_energy": {"eV": {"ωB97M-V": 8.36, "PBE0-D3(BJ)": 8.2, "r²SCAN-D4": 8.12, "B2GP-PLYP-D3(BJ)": 8.36}, "agreement": "They agree on its sign, and span 0.24 eV (3% of ωB97M-V's).", "of_which_eV": {"spin–orbit": -0.01}}, "adiabatic_ionisation_energy": {"eV": {"ωB97M-V": 7.49, "PBE0-D3(BJ)": 7.55, "r²SCAN-D4": 7.53, "B2GP-PLYP-D3(BJ)": 7.71}, "agreement": "They agree on its sign, and span 0.22 eV (3% of ωB97M-V's).", "of_which_eV": {"zero-point": 0.02, "spin–orbit": 0.0}}, "the_ion's_relaxation_from_the_neutral's_structure_in_ωB97M-V_eV": -0.89, "the_orbital_that_is_emptied_in_ωB97M-V": {"percent_on": {"Ru 4d": 34, "O 2p": 32, "C 2p": 31}, "rms_radius_Å": 2.2, "without_that_electron_it_is_a": "triplet"}}, "attachment": {"vertical_electron_affinity": {"eV": {"ωB97M-V": 1.56, "PBE0-D3(BJ)": 1.65, "r²SCAN-D4": 1.79, "B2GP-PLYP-D3(BJ)": 2.19}, "agreement": "They agree on its sign, and span 0.63 eV (40% of ωB97M-V's).", "of_which_eV": {"spin–orbit": -0.01}}, "adiabatic_electron_affinity": {"eV": {"ωB97M-V": 1.74, "PBE0-D3(BJ)": 1.83, "r²SCAN-D4": 1.99, "B2GP-PLYP-D3(BJ)": 2.39}, "agreement": "They agree on its sign, and span 0.65 eV (37% of ωB97M-V's).", "of_which_eV": {"zero-point": 0.03, "spin–orbit": -0.01}}, "anion's_vertical_detachment_energy": {"eV": {"ωB97M-V": 1.95, "PBE0-D3(BJ)": 2.0, "r²SCAN-D4": 2.1, "B2GP-PLYP-D3(BJ)": 2.5}, "agreement": "They agree on its sign, and span 0.55 eV (28% of ωB97M-V's).", "of_which_eV": {"spin–orbit": -0.01}}, "the_ion's_relaxation_from_the_neutral's_structure_in_ωB97M-V_eV": -0.15, "the_extra_electron's_orbital_in_the_relaxed_anion_in_ωB97M-V": {"percent_on": {"Ru 4d": 77, "Ru 5s": 19}, "rms_radius_Å": 1.4, "without_that_electron_it_is_a": "doublet"}}, "breaking": {"a_threshold_is": "The least energy that an electron has to bring, for two parts at rest in their lowest forms. An ion can appear later than that, since no barrier or rate of breaking is calculated, and attachment happens only at the molecule's resonances, which aren't calculated either. A negative threshold means that the step gives out energy. To break a bond into neutrals or an ion pair, an electron usually has to excite the molecule first, which can take several eV more than the energy given. Only the breaks that are listed were calculated, and another, such as one within a ligand or the loss of H2 or HX, may need less.", "breaks": [{"parts": [{"species": "Ru(CO)2", "name": "dicarbonylruthenium", "spins": {"Ru(CO)2": "singlet", "Ru(CO)2⁺": "doublet", "Ru(CO)2⁻": "doublet"}, "in_ωB97M-V_eV": {"adiabatic ionisation energy": 7.21, "adiabatic electron affinity": 1.18}}, {"species": "acac", "name": "the neutral radical of the acetylacetonato ligand", "spins": {"acac": "doublet", "acac⁺": "singlet", "acac⁻": "singlet"}, "in_ωB97M-V_eV": {"adiabatic ionisation energy, to acac⁺ (rearranged)": 8.28, "adiabatic electron affinity": 2.71}, "notes": ["acac⁺ has 1 new O–C contact at a bonding distance (1.54 Å).", "In the search's def2-SVP, the lowest form with the neutral's bonds is a triplet 1.3 eV higher, which may not be a minimum."]}], "thresholds": [{"bond dissociation energy at 0 K": "Ru(acac)(CO)2 → Ru(CO)2 + acac", "eV": {"ωB97M-V": 4.4, "PBE0-D3(BJ)": 4.35, "r²SCAN-D4": 4.44, "B2GP-PLYP-D3(BJ)": 4.33}, "agreement": "They agree on its sign, and span 0.11 eV (3% of ωB97M-V's).", "of_which_eV": {"zero-point": -0.14, "spin–orbit": 0.01}}, {"dissociative ionisation": "e⁻ + Ru(acac)(CO)2 → Ru(CO)2⁺ + acac + 2 e⁻", "eV": {"ωB97M-V": 11.61, "PBE0-D3(BJ)": 11.8, "r²SCAN-D4": 12.04, "B2GP-PLYP-D3(BJ)": 12.15}, "agreement": "They agree on its sign, and span 0.54 eV (5% of ωB97M-V's).", "of_which_eV": {"zero-point": -0.13, "spin–orbit": 0.0}, "dissociation_energy_of_Ru(acac)(CO)2⁺_into_these_in_ωB97M-V_eV": 4.12}, {"dissociative ionisation": "e⁻ + Ru(acac)(CO)2 → Ru(CO)2 + acac⁺ (rearranged) + 2 e⁻", "eV": {"ωB97M-V": 12.68, "PBE0-D3(BJ)": 12.72, "r²SCAN-D4": 12.86, "B2GP-PLYP-D3(BJ)": 12.65}, "agreement": "They agree on its sign, and span 0.21 eV (2% of ωB97M-V's).", "of_which_eV": {"zero-point": -0.11, "spin–orbit": 0.01}, "dissociation_energy_of_Ru(acac)(CO)2⁺_into_these_in_ωB97M-V_eV": 5.19}, {"dissociative attachment": "e⁻ + Ru(acac)(CO)2 → Ru(CO)2⁻ + acac", "eV": {"ωB97M-V": 3.22, "PBE0-D3(BJ)": 2.98, "r²SCAN-D4": 2.94, "B2GP-PLYP-D3(BJ)": 2.95}, "agreement": "They agree on its sign, and span 0.28 eV (9% of ωB97M-V's).", "of_which_eV": {"zero-point": -0.18, "spin–orbit": 0.0}, "dissociation_energy_of_Ru(acac)(CO)2⁻_into_these_in_ωB97M-V_eV": 4.96}, {"dissociative attachment": "e⁻ + Ru(acac)(CO)2 → Ru(CO)2 + acac⁻", "eV": {"ωB97M-V": 1.69, "PBE0-D3(BJ)": 1.67, "r²SCAN-D4": 1.73, "B2GP-PLYP-D3(BJ)": 1.52}, "agreement": "They agree on its sign, and span 0.21 eV (12% of ωB97M-V's).", "of_which_eV": {"zero-point": -0.13, "spin–orbit": 0.01}, "dissociation_energy_of_Ru(acac)(CO)2⁻_into_these_in_ωB97M-V_eV": 3.43}, {"ion pair": "e⁻ + Ru(acac)(CO)2 → Ru(CO)2⁺ + acac⁻ + e⁻", "eV": {"ωB97M-V": 8.9, "PBE0-D3(BJ)": 9.11, "r²SCAN-D4": 9.33, "B2GP-PLYP-D3(BJ)": 9.34}, "agreement": "They agree on its sign, and span 0.44 eV (5% of ωB97M-V's).", "of_which_eV": {"zero-point": -0.13, "spin–orbit": 0.0}}]}, {"parts": [{"species": "Ru(acac)(CO)", "name": "(acetylacetonato)(carbonyl)ruthenium", "spins": {"Ru(acac)(CO)": "doublet", "Ru(acac)(CO)⁺": "singlet", "Ru(acac)(CO)⁻": "triplet"}, "in_ωB97M-V_eV": {"adiabatic ionisation energy": 7.11, "adiabatic electron affinity": 1.11}}, {"species": "CO", "name": "carbon monoxide", "spins": {"CO": "singlet", "CO⁺": "doublet"}, "in_ωB97M-V_eV": {"adiabatic ionisation energy": 14.21}, "notes": ["No form of CO⁻ was found that holds its electron and lies less than 1 eV above CO, in ωB97X-D3(BJ) and without zero-point energy."]}], "thresholds": [{"bond dissociation energy at 0 K": "Ru(acac)(CO)2 → Ru(acac)(CO) + CO", "eV": {"ωB97M-V": 2.12, "PBE0-D3(BJ)": 2.45, "r²SCAN-D4": 2.61, "B2GP-PLYP-D3(BJ)": 2.52}, "agreement": "They agree on its sign, and span 0.49 eV (23% of ωB97M-V's).", "of_which_eV": {"zero-point": -0.1, "spin–orbit": -0.02}}, {"dissociative ionisation": "e⁻ + Ru(acac)(CO)2 → Ru(acac)(CO)⁺ + CO + 2 e⁻", "eV": {"ωB97M-V": 9.22, "PBE0-D3(BJ)": 9.57, "r²SCAN-D4": 9.7, "B2GP-PLYP-D3(BJ)": 9.74}, "agreement": "They agree on its sign, and span 0.52 eV (6% of ωB97M-V's).", "of_which_eV": {"zero-point": -0.08, "spin–orbit": -0.01}, "dissociation_energy_of_Ru(acac)(CO)2⁺_into_these_in_ωB97M-V_eV": 1.73}, {"dissociative ionisation": "e⁻ + Ru(acac)(CO)2 → Ru(acac)(CO) + CO⁺ + 2 e⁻", "eV": {"ωB97M-V": 16.33, "PBE0-D3(BJ)": 16.43, "r²SCAN-D4": 16.45, "B2GP-PLYP-D3(BJ)": 16.55}, "agreement": "They agree on its sign, and span 0.22 eV (1% of ωB97M-V's).", "of_which_eV": {"zero-point": -0.09, "spin–orbit": -0.02}, "dissociation_energy_of_Ru(acac)(CO)2⁺_into_these_in_ωB97M-V_eV": 8.84}, {"dissociative attachment": "e⁻ + Ru(acac)(CO)2 → Ru(acac)(CO)⁻ + CO", "eV": {"ωB97M-V": 1.0, "PBE0-D3(BJ)": 1.27, "r²SCAN-D4": 1.31, "B2GP-PLYP-D3(BJ)": 1.09}, "agreement": "They agree on its sign, and span 0.31 eV (31% of ωB97M-V's).", "of_which_eV": {"zero-point": -0.17, "spin–orbit": -0.01}, "dissociation_energy_of_Ru(acac)(CO)2⁻_into_these_in_ωB97M-V_eV": 2.74}, {"ion pair": "e⁻ + Ru(acac)(CO)2 → Ru(acac)(CO)⁻ + CO⁺ + e⁻", "eV": {"ωB97M-V": 15.22, "PBE0-D3(BJ)": 15.25, "r²SCAN-D4": 15.14, "B2GP-PLYP-D3(BJ)": 15.12}, "agreement": "They agree on its sign, and span 0.13 eV (1% of ωB97M-V's).", "of_which_eV": {"zero-point": -0.16, "spin–orbit": -0.01}}]}], "notes": ["In ωB97M-V the lowest dissociative ionisation here is e⁻ + Ru(acac)(CO)2 → Ru(acac)(CO)⁺ + CO + 2 e⁻, at 9.22 eV. It's the lowest in the other methods too.", "In ωB97M-V the lowest dissociative attachment here is e⁻ + Ru(acac)(CO)2 → Ru(acac)(CO)⁻ + CO, at 1.00 eV. It's the lowest in the other methods too."]}, "structures": [{"species": "Ru(acac)(CO)2", "spin": "doublet", "⟨S²⟩_in_ωB97M-V": 0.75, "in_ωB97X-D3(BJ)": {"parts": [{"part": "Ru", "count": 1, "Hirshfeld_charge_e": 0.37, "Hirshfeld_spin": 1.0}, {"part": "acac", "count": 1, "distances_Å": {"Ru–O": [2.062, 2.062]}, "Hirshfeld_charge_e": -0.25, "Hirshfeld_spin": 0.02}, {"part": "CO", "count": 2, "distances_Å": {"Ru–C": 1.874}, "Hirshfeld_charge_e": -0.06, "Hirshfeld_spin": -0.01}], "angles_degrees": {"C–Ru–C": [91], "C–Ru–O": [91, 178, 179], "O–Ru–O": [88]}, "zero_point_energy_eV": 3.571, "atoms_Å": "Ru 0.000 0.000 0.000; C 4.027 -1.675 -0.102; C 2.903 -0.753 0.303; O 1.787 -0.996 -0.261; C 3.147 0.269 1.235; C 2.190 1.190 1.694; C 2.593 2.244 2.698; O 0.968 1.234 1.339; H 4.168 -1.610 -1.192; H 3.739 -2.712 0.127; H 4.972 -1.437 0.404; H 4.158 0.356 1.632; H 1.961 2.146 3.593; H 2.399 3.239 2.269; H 3.650 2.170 2.985; C -0.836 -1.145 -1.225; O -1.327 -1.856 -1.977; C -1.604 0.931 0.268; O -2.575 1.511 0.447"}}, {"species": "Ru(acac)(CO)2⁺", "spin": "singlet", "spins_relaxed": ["singlet", "triplet"], "starts_relaxed": {"by the learned potential": 30, "by DFT": 3}, "in_ωB97X-D3(BJ)": {"parts": [{"part": "Ru", "count": 1, "Hirshfeld_charge_e": 0.62}, {"part": "acac", "count": 1, "distances_Å": {"Ru–O": [1.945, 1.962]}, "Hirshfeld_charge_e": 0.13}, {"part": "CO", "count": 1, "distances_Å": {"Ru–C": 1.841}, "Hirshfeld_charge_e": 0.12}, {"part": "CO", "count": 1, "distances_Å": {"Ru–C": 1.958}, "Hirshfeld_charge_e": 0.12}], "angles_degrees": {"C–Ru–C": [90], "C–Ru–O": [89, 95, 99, 171], "O–Ru–O": [93]}, "zero_point_energy_eV": 3.588, "atoms_Å": "Ru 0.000 0.000 0.000; C 3.577 -2.222 0.629; C 2.465 -1.260 0.905; O 1.632 -1.087 -0.063; C 2.371 -0.579 2.130; C 1.466 0.440 2.431; C 1.558 1.196 3.724; O 0.498 0.861 1.671; H 4.145 -1.869 -0.246; H 3.150 -3.201 0.366; H 4.253 -2.330 1.486; H 3.121 -0.810 2.885; H 0.620 1.066 4.285; H 1.666 2.270 3.508; H 2.403 0.858 4.335; C -1.135 -1.213 0.793; O -1.790 -1.964 1.333; C -1.486 1.263 -0.165; O -2.327 2.012 -0.235"}}, {"species": "Ru(acac)(CO)2⁻", "spin": "singlet", "spins_relaxed": ["singlet", "triplet"], "starts_relaxed": {"by the learned potential": 26, "by DFT": 3}, "in_ωB97X-D3(BJ)": {"parts": [{"part": "Ru", "count": 1, "Hirshfeld_charge_e": 0.08}, {"part": "acac", "count": 1, "distances_Å": {"Ru–O": [2.125, 2.126]}, "Hirshfeld_charge_e": -0.47}, {"part": "CO", "count": 2, "distances_Å": {"Ru–C": 1.808}, "Hirshfeld_charge_e": -0.31}], "angles_degrees": {"C–Ru–C": [87], "C–Ru–O": [94, 179], "O–Ru–O": [85]}, "zero_point_energy_eV": 3.538, "atoms_Å": "Ru 0.000 0.000 0.000; C 4.111 -1.668 -0.075; C 2.972 -0.740 0.317; O 1.865 -0.992 -0.229; C 3.233 0.300 1.235; C 2.267 1.228 1.683; C 2.693 2.301 2.673; O 1.056 1.266 1.342; H 4.247 -1.624 -1.167; H 3.832 -2.702 0.180; H 5.059 -1.413 0.422; H 4.249 0.394 1.624; H 2.074 2.217 3.580; H 2.496 3.291 2.232; H 3.755 2.230 2.948; C -0.864 -1.097 -1.149; O -1.421 -1.808 -1.893; C -1.572 0.866 0.222; O -2.589 1.427 0.369"}}], "notes_on_the_results": {"doubts": ["ωB97M-V lies 0.35 eV outside the other functionals' range for e⁻ + Ru(acac)(CO)2 → Ru(acac)(CO)⁺ + CO + 2 e⁻ (and over 0.3 eV for 1 more threshold), so the main value is unsure. In smaller compounds of transition metals where it did so, CCSD(T) usually lay towards the others.", "The singlet of Ru(acac)(CO)⁻ lies too close to its triplet to be sure of its spin."]}, "run_times": ["ωB97X-D3(BJ) relaxations of a neutral species, with its vibrations, and its single points in four functionals and with spin–orbit coupling, and its ions at that structure, its Hartree–Fock orbitals and its dipole in small fields, in PySCF (19 atoms): 2,759 s on 16 vCPUs (AMD EPYC).", "search over the ions' shapes, conformers and spins, with the learned potential OrbMol-v2, 4 runs (5 to 19 atoms): 17 to 151 s each on 4 vCPUs (AMD EPYC).", "ωB97X-D3(BJ) relaxations of a cation, with its vibrations, and its single points in four functionals and with spin–orbit coupling, in PySCF (19 atoms): 2,424 s on 16 vCPUs (AMD EPYC).", "ωB97X-D3(BJ) relaxations of an anion, with its vibrations, and its single points in four functionals and with spin–orbit coupling, in PySCF (19 atoms): 1,993 s on 16 vCPUs (AMD EPYC).", "ωB97X-D3(BJ) relaxations of a neutral species, with its vibrations, and its single points in four functionals and with spin–orbit coupling, and its ions at that structure, its Hartree–Fock orbitals and its dipole in small fields, in PySCF, 2 runs (2 to 5 atoms): 21 to 616 s each on 4 vCPUs (AMD EPYC).", "ωB97X-D3(BJ) relaxations of a cation, with its vibrations, and its single points in four functionals and with spin–orbit coupling, in PySCF, 2 runs (2 to 5 atoms): 26 to 617 s each on 4 vCPUs (AMD EPYC).", "ωB97X-D3(BJ) relaxations of an anion, with its vibrations, and its single points in four functionals and with spin–orbit coupling, in PySCF (5 atoms): 1,019 s on 4 vCPUs (AMD EPYC).", "ωB97X-D3(BJ) relaxations of a neutral species, with its vibrations, and its single points in four functionals and with spin–orbit coupling, and its ions at that structure, its Hartree–Fock orbitals and its dipole in small fields, in PySCF, 2 runs (14 to 17 atoms): 653 to 3,241 s each on 8 vCPUs (AMD EPYC).", "ωB97X-D3(BJ) relaxations of a cation, with its vibrations, and its single points in four functionals and with spin–orbit coupling, in PySCF, 2 runs (14 to 17 atoms): 431 to 2,444 s each on 8 vCPUs (AMD EPYC).", "ωB97X-D3(BJ) relaxations of an anion, with its vibrations, and its single points in four functionals and with spin–orbit coupling, in PySCF, 2 runs (14 to 17 atoms): 517 to 4,462 s each on 8 vCPUs (AMD EPYC, Intel Xeon).", "search over shapes, conformers and spins, with the learned potential OrbMol-v2 (17 atoms): 162 s on 4 vCPUs (AMD EPYC).", "ωB97X-D3(BJ) relaxations of an anion, in PySCF (2 atoms): 14 s on 4 vCPUs (AMD EPYC)."]}